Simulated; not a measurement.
{"formula": "C14H16N2O6S2", "space_group": "P2_1/c", "property": "refractive index and optical absorption", "method": {"name": "r²SCAN+rVV10 by independent particles, moved to HSE06's gap, without excitons, local fields, phonons or spin–orbit coupling", "program": "dft", "known_error": "In our tests on three crystals of molecules or rare-gas atoms the refractive index was 6 to 9% too high, partly because their relaxed cells are denser than the measured ones."}, "notes": ["Local fields, which are strong in a molecule or a molecular ion, would lower the index most along its bonds, and can halve the birefringence, though they hardly changed a carbonate's.", "The onsets rest on HSE06's gap, which is too narrow in such crystals, and leave out excitons, which lower a real edge and so take back much of that error, or reverse it. In our two tests, that gap lay 0.3 and 0.4 eV above the measured edge of absorption.", "Coordinates of k are in the reciprocal axes of the conventional cell.", "The remaining notes are on the crystal's structure and ground state.", "In a crystal of molecules, the gap in r²SCAN+rVV10 was typically 35 to 45% narrower than by G₀W₀ in our tests."], "caution": "Some of these results are doubtful; see the notes after them.", "values": {"refractive_index_at_long_wavelengths": 1.74, "electronic_permittivity": 3.04, "refractive_index_at_589_nm": 1.79, "refractive_index_at_589_nm_by_polarisation": {"at 53° from a": 1.68, "along b": 1.83, "at 28° from c": 1.84}, "birefringence_at_long_wavelengths": 0.138, "birefringence_at_589_nm": 0.16, "abbe_number": 22, "onset_of_direct_absorption_at_1_per_μm_eV": 3.27, "onset_above_band_gap_eV": 0.16, "onset_of_direct_absorption_at_10_per_μm_eV": 4.44, "direct_absorption_at_589_nm_per_μm": 0, "efficiency_of_an_ideal_solar_cell_0.5_μm_thick_by_direct_absorption_percent": 0.6}, "structure": {"cell": {"a": 12.215, "b": 5.24, "c": 13.694, "beta": 115.87}, "sites": [["C", "4e", 0.0383, 0.0765, 0.4251], ["C", "4e", 0.0522, 0.7221, 0.0669], ["C", "4e", 0.0885, 0.6383, 0.9894], ["C", "4e", 0.1008, 0.1117, 0.3538], ["C", "4e", 0.1842, 0.7414, 0.9603], ["C", "4e", 0.2925, 0.1761, 0.6905], ["C", "4e", 0.4535, 0.1921, 0.9008], ["H", "4e", 0.0922, 0.6131, 0.6181], ["H", "4e", 0.2463, 0.6025, 0.8458], ["H", "4e", 0.2226, 0.1637, 0.7198], ["H", "4e", 0.2577, 0.2345, 0.1109], ["H", "4e", 0.3309, -0.0123, 0.6914], ["H", "4e", 0.374, 0.1642, 0.9166], ["H", "4e", 0.4862, 0.0083, 0.8871], ["H", "4e", 0.4739, 0.7082, 0.0325], ["O", "4e", 0.084, 0.2234, 0.7867], ["O", "4e", 0.2496, 0.5746, 0.4985], ["O", "4e", 0.3512, 0.6179, 0.7958], ["N", "4e", 0.1864, 0.5821, 0.8809], ["S", "4e", 0.4117, 0.1216, 0.2803]], "relaxed_in": "r²SCAN+rVV10", "starting_structure": "a measured one from the Crystallography Open Database"}, "ground_state": {"method": "r²SCAN+rVV10", "program": "dft", "energy_above_hull_meV_per_atom": 209, "magnetic_order": "none"}, "notes_on_the_results": {"notes": ["Every transition is moved up by 1.04 eV, which makes the least direct gap 3.24 eV, as in HSE06. The band gap in HSE06 is 3.11 eV, and without phonons nothing is absorbed between the two.", "The transition across r²SCAN+rVV10's least direct gap, at the zone-boundary point k = (0.5, 0.5, 0), is forbidden or nearly so: its Kane energy 2|p|²/m is under 0.01 eV. The first transition at that point whose mean Kane energy is 1 eV or more lies 1.20 eV higher.", "Some polarisation reaches 1 per μm at 3.24 eV, but from 3.38 to 3.86 eV none does, and only at 4.30 eV do they all. The first polarisation lies nearly perpendicular to the bc plane and the last along b, 90° apart. In between, the strongest absorption falls back to 0.00 per μm, at 3.53 eV.", "Up to 10 eV, the mean ε₂, smoothed by 0.1 eV, has 5 peaks, of which the lowest in energy and the most prominent are 3.8 at 5.1 eV, 2.7 at 5.6 eV, 2.8 at 6.2 eV and 2.0 at 9.0 eV.", "Sunlight (AM1.5G) offers 1.3 mA/cm² above the band gap of 3.11 eV, of which a film 500 nm thick on a mirror, with no reflection at its front, absorbs 0.2 by direct transitions. With only the radiative loss of a perfect absorber with that gap, a film's efficiency would be 0.6%.", "A weaker band lies below the main absorption, and the onset at 1 per μm may be either's.", "The remaining notes are on the crystal's structure and ground state.", "Its volume ends 5% smaller than in the measured structure from which it began. The calculation leaves out thermal and zero-point expansion."]}, "run_times": {"this_property": ["HSE06 single point with band energies (80 atoms, 18 k-points, bands at 6 k-points): 62 s on 32 vCPUs (Intel Xeon).", "r²SCAN+rVV10 single point with independent-particle optics (80 atoms, 24 k-points, 12-point k-mesh for the optics, 322 bands, k·p interpolation between the k-points): 50 s on 16 vCPUs (Intel Xeon).", "r²SCAN+rVV10 single point with independent-particle optics (80 atoms, 24 k-points, 1 k-point for the optics, 103 empty bands): 61 s on 16 vCPUs (Intel Xeon).", "Together these used 63 vCPU-minutes."]}}